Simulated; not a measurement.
{"subject": "Diffusion of one Pb adatom on Si(100)-(2×1), with one H on each dimer atom", "series": ["Adatoms on Si(100)-(2×1), with one H on each dimer atom, in which the adatom changes"], "substrate": "The cell has H₂₄Si₅₆ and one adatom, in 10.87 × 10.87 Å at 90°, and is 25.8 Å high. The slab was cut from the bulk crystal, with 7 atomic layers and an H-capped back. The lowest 2 layers and their H are held. Its lattice constants are r²SCAN+rVV10's. This is the flat monohydride, whereas a wafer that was last cleaned in HF is rougher and richer in H. The clean slab was relaxed in each semilocal method, also from one random shake, which found nothing lower by over 0.02 eV.", "method": {"r²SCAN+rVV10": "Plane-wave PAW in the DFT code, with a cutoff of 510 eV (the middle of a smooth one), 2 × 2 k-points shifted off Γ, Gaussian smearing of 0.01 eV extrapolated to zero, and a dipole correction. Spin is collinear, with a free moment. Each site and saddle is converged to 0.03 eV/Å on DFT's own forces, and each saddle's DFT curvature along its path is negative or nearly zero, unless a doubt says otherwise. Forces had an SCF tolerance of 1e-6 eV an atom, which is looser than the default. Each energy had the default, and the program's search for lower electronic states.", "rev-vdW-DF2": "Converged in the same way in the same cell, with a cutoff of 510 eV. Its points began at r²SCAN+rVV10's, and it had no search of its own for other sites or paths.", "PBEsol": "Converged in the same way in the same cell, with a cutoff of 510 eV. r²SCAN+rVV10's points didn't give its barriers, so it had a search of its own, from those paths.", "HSE06+D3(BJ)": "Single points on r²SCAN+rVV10's structures, at 510 eV, with the search for lower electronic states. D3 has its published weights, under which its coefficients can jump along a path, so the barriers are HSE06's without it. Only each route's highest saddle was repeated.", "search": "The learned potential PET-MAD-S v1.6.0, corrected to this case's 179 r²SCAN+rVV10 points, proposed the structures. From 15 unlike places it found 8 sites and traced 17 paths between sites. Exchange with the surface's atoms isn't covered. Every energy here is DFT's, but which sites a saddle joins, and the stability of each point in other directions, rest on that corrected potential. Two uncorrected potentials also relaxed starts on and between the surface's caps. DFT tried 4 proposals of theirs, which gave no site under the lowest until then. One more round let routes stop at minima beneath the surface that lie above the lowest site, and gave no clearly lower route on the corrected potential.", "left_out": "The energies have no zero-point or thermal part, and no spin–orbit coupling. The cell is neutral, and the surface has no defects but those named."}, "known_errors": ["Against 87 measured barriers on flat faces, mostly of metals, r²SCAN+rVV10's median error is 26% (0.08 eV), more often too high than too low, which misses our mark of 20%. Between cases that share an adatom or a substrate and differ by over 0.1 eV, it has the right order in 169 of 186 pairs, with a mean error of 47% of the mean difference. The measurements have errors too, and those of different laboratories sometimes differ severalfold. Only 9 of them aren't on metals (Ge(001), Si(001), TiO2(110), graphene), and there the median error is 31% (0.09 eV), or 26% in PBEsol.", "Against 26 measured adsorption energies of metal atoms, nearly all on metals, r²SCAN+rVV10's median error is 26% (0.53 eV; always guessing the measured median gives 15%), and it binds too strongly in 21. That misses our mark of 10%.", "A harder search from other starts, begun on another potential, was made for 19 random cases of this sort (4 slower ones, on the less symmetric faces above all, had not ended, and may do worse). It changed 1 of 18 barriers by over 0.03 eV (+0.12 eV), and 3 more had a value in only one of the searches. Rearranged structures are only met by chance, and it met one over 0.1 eV below the usual search's lowest in 4 of those cases. In one its lowest site was 0.1 eV (3%) lower.", "Thicker or wider slabs of this sort weren't tried with an adatom."], "meanings": "An adsorption energy is from the clean slab and the free atom, and is negative where the atom binds. A barrier for hopping is the highest saddle on the lowest route that was found from the adatom's lowest site to a copy of it, less that site's energy. A structure counts as rearranged, and not as a site, if an atom of the slab has left its place, or if the adatom lies over 2 Å below where it would touch the slab from above (by covalent radii). Hydrogen isn't counted in that height, and at a site the hydrogens may have turned, and one may have left its atom, by up to 4.2 Å.", "doubts": ["Some of these results are doubtful; see the notes after them."], "energies_eV": {"barrier for hopping, in the easiest direction": {"r²SCAN+rVV10": 1.467, "rev-vdW-DF2": 1.512, "PBEsol": 1.351, "HSE06": 1.493}, "adsorption energy": {"r²SCAN+rVV10": -1.923, "rev-vdW-DF2": -2.001, "PBEsol": -2.066, "HSE06+D3(BJ)": -2.116}, "adsorption energy in a structure with a surface bond to H opened": {"r²SCAN+rVV10": -1.399, "rev-vdW-DF2": -1.509, "PBEsol": -1.698}}, "agreement_between_methods": ["The barrier for hopping spans 0.161 eV among these 4 methods, or 11% of their mean size.", "The adsorption energy spans 0.193 eV among these 4 methods, or 10% of their mean size.", "The adsorption energy in a structure with a surface bond to H opened spans 0.299 eV among these 3 methods, or 19% of their mean size.", "They agree on the sign of each energy that more than one of them gives."], "rates_per_second": {"about": "At 25, 100, 250 and 400 °C, for crossing one copy of that saddle from the site that its barrier counts from, by transition-state theory with no tunnelling or recrossing. The prefactors haven't been checked against measurements, and an error of 0.1 eV in a barrier changes a rate 49-fold at 25 °C and 5.6-fold at 400 °C.", "hopping, in the easiest direction": {"prefactor": "6.2e12, 7.8e12, 1.1e13, 1.4e13 (assumed to be kT/h, so these rates may be tenfold off or more)", "r²SCAN+rVV10": "9.9e-13, 1.2e-7, 8.0e-2, 1.5e2", "rev-vdW-DF2": "1.7e-13, 2.9e-8, 3.0e-2, 6.7e1", "PBEsol": "9.0e-11, 4.4e-6, 1.1e0, 1.1e3", "HSE06": "3.6e-13, 5.3e-8, 4.5e-2, 9.3e1", "fastest_over_slowest": "5.3e2, 1.5e2, 36, 16"}}, "routes_in_r²SCAN+rVV10": {"barrier for hopping, in the easiest direction": "Routes of this height span the whole plane. On the corrected potential one of them has 4 moves, of 1.5, 1.6, 1.5 and 1.3 Å, and advances by (2.7, 2.7) Å. At its highest saddle it is mostly the surface's atoms that move."}, "sites_and_saddles_in_r²SCAN+rVV10": {"lowest site": {"nearest_neighbours_A": "2 Si at 2.70", "height_over_the_clean_slab's_outermost_atom_A": 0.54, "most_displaced_atom_of_the_slab": "H, by 1.65 Å, with its neighbours 1 Si at 1.50 Å", "adatom's_Bader_charge_e": 0.38, "adatom's_Hirshfeld_moment_muB": 0.0, "highest_filled_and_lowest_empty_level_at_the_sampled_k_points_from_the_vacuum_eV": {"r²SCAN+rVV10": [-4.94, -3.74], "HSE06+D3(BJ)": [-5.16, -3.54]}, "atoms_around_the_adatom_A": "Pb 0.00 0.00 0.00; Si -0.86 1.84 -1.78; Si 1.84 -0.87 -1.78; H 2.78 -1.85 -1.14; H -1.84 2.78 -1.15; H -3.44 -1.01 -0.54; H -1.00 -3.45 -0.54; Si -2.18 0.45 -3.16; Si 0.46 -2.19 -3.16; Si -3.08 -1.37 -1.95; Si -1.36 -3.08 -1.95"}, "saddle of the hop": {"energy_over_the_lowest_site_eV": 1.467, "nearest_neighbours_A": "1 H at 2.23, 1 Si at 2.81, 1 Si at 3.00", "height_over_the_clean_slab's_outermost_atom_A": 1.18, "most_displaced_atom_of_the_slab": "H, by 1.11 Å, with its neighbours 1 Si at 1.53 Å", "adatom's_Bader_charge_e": 0.28, "adatom's_Hirshfeld_moment_muB": 1.04, "cell's_moment_muB": 2.0, "highest_filled_and_lowest_empty_level_at_the_sampled_k_points_from_the_vacuum_eV": {"r²SCAN+rVV10": [-4.1, -3.32], "HSE06+D3(BJ)": [-4.19, -3.15]}, "adatom's_rough_share_of_the_motion_along_the_path": 0.13, "atoms_around_the_adatom_A": "Pb 0.00 0.00 0.00; H -1.29 1.31 -1.26; Si 0.98 -0.96 -2.45; Si -0.90 0.92 -2.71; H 1.88 -1.86 -1.61; H -1.56 -3.86 -1.17; H 3.88 1.58 -1.17"}, "other site 1": {"energy_over_the_lowest_site_eV": 1.247, "nearest_neighbours_A": "1 H at 2.16, 1 Si at 3.06", "height_over_the_clean_slab's_outermost_atom_A": 1.4, "most_displaced_atom_of_the_slab": "H, by 0.29 Å", "adatom's_Bader_charge_e": 0.16, "adatom's_Hirshfeld_moment_muB": 1.45, "cell's_moment_muB": 2.0, "highest_filled_and_lowest_empty_level_at_the_sampled_k_points_from_the_vacuum_eV": {"r²SCAN+rVV10": [-4.05, -3.54]}, "atoms_around_the_adatom_A": "Pb 0.00 0.00 0.00; H 1.53 0.49 -1.45; Si 0.87 0.78 -2.83; H -1.48 -2.44 -1.41; H -1.17 2.91 -1.41; Si -0.82 2.49 -2.80; Si -1.84 -2.00 -2.79; Si -0.04 -1.06 -3.99; H -3.92 0.09 -1.38"}, "structure with a surface bond to H opened": {"found": "Apart from the search, by a relaxation that began with the atom inside such a bond. Here one Si–H bond has gone from 1.49 to 3.14 Å, with that H 1.86 Å from the adatom. Any other method relaxed this structure.", "nearest_neighbours_A": "1 H at 1.86, 1 H at 2.45, 1 Si at 2.70, 1 Si at 3.14", "height_over_the_clean_slab's_outermost_atom_A": 1.21, "most_displaced_atom_of_the_slab": "H, by 2.54 Å, with its neighbours 1 Pb at 1.86 Å", "adatom's_Hirshfeld_moment_muB": 0.0, "atoms_around_the_adatom_A": "Pb 0.00 0.00 0.00; H 1.44 1.16 -0.19; H 1.51 -1.45 -1.27; Si -0.54 0.64 -2.57; Si 1.16 -1.06 -2.72; H -3.60 -1.74 -1.21"}}, "in_the_other_searches": {"PBEsol": {"lowest site": {"nearest_neighbours_A": "2 Si at 2.69", "size_of_the_adatom's_moment_muB": 0.0}, "saddle of the easiest hop": {"nearest_neighbours_A": "2 Si at 2.85, 1 H at 2.99, 1 H at 3.00, 1 H at 3.02, 1 H at 3.03, 2 Si at 3.25", "size_of_the_adatom's_moment_muB": 0.86}}}, "clean_surface": {"band_edges_on_a_Γ_centred_2x2_mesh_from_the_vacuum_eV": {"r²SCAN+rVV10": [-5.19, -3.77], "HSE06+D3(BJ)": [-5.43, -3.59]}, "the_same_at_the_k_points_of_the_adatom's_runs,_which_can_miss_the_edges": {"r²SCAN+rVV10": [-5.24, -3.56], "HSE06+D3(BJ)": [-5.49, -3.37]}}, "free_atom": {"moment_muB": {"r²SCAN+rVV10": 2.0, "rev-vdW-DF2": 2.0, "PBEsol": 2.0, "HSE06+D3(BJ)": 2.0}, "has_fractional_occupations_in": ["rev-vdW-DF2", "PBEsol"]}, "notes_on_the_results": {"doubts": ["The search's lowest site opens no bond of the surface's caps. A separate start, with the atom inside one of the surface's bonds to H, ended with one Si–H bond open, 0.52 eV higher in r²SCAN+rVV10. That is only a local minimum, and other such structures, which can be far lower, weren't sought.", "At the saddle of the hop the curvature along the estimated path is +0.20 eV/Å² in rev-vdW-DF2, so it may be a shallow dip beside a slightly higher saddle.", "In r²SCAN+rVV10, rev-vdW-DF2, PBEsol and HSE06+D3(BJ) the spin differs between a site and its saddle. The barrier assumes that it changes freely, and a crossing of the two states elsewhere on the path could lie higher."]}, "run_times": ["r²SCAN+rVV10 relaxation of a clean slab (80 atoms): 49 s on 16 vCPUs (AMD EPYC).", "search for sites and paths on the learned potential PET-MAD-S v1.6.0 (81 atoms): 764 s on 8 vCPUs (AMD EPYC).", "r²SCAN+rVV10 single points that steer the search in the DFT code, 44 runs (81 atoms): 11 to 46 s each on one H100.", "search for sites and paths on the learned potential PET-MAD-S v1.6.0, corrected to the DFT points so far, 7 runs (81 atoms): 694 to 3,583 s each on 8 vCPUs (AMD EPYC, Intel Xeon).", "search for sites and paths on the learned potential PET-MAD-S v1.6.0, corrected to the DFT points so far, 14 runs (81 atoms): 375 to 2,236 s each on 16 vCPUs (AMD EPYC, Intel Xeon).", "r²SCAN+rVV10 points that settle a minimum, and its search for lower states, in the DFT code, 3 runs (81 atoms): 28 to 45 s each on one H100.", "r²SCAN+rVV10 points that settle a saddle, and its search for lower states, in the DFT code, 13 runs (81 atoms): 32 to 185 s each on one H100.", "search for sites between the caps, on the learned potential PET-MAD-S v1.6.0 (81 atoms): 77 s on 16 vCPUs (AMD EPYC).", "search for sites between the caps, on the learned potential PET-OMat-S v1.0.0 (81 atoms): 66 s on 16 vCPUs (AMD EPYC).", "r²SCAN+rVV10 single point of a clean slab, with the search for lower states, in the DFT code (80 atoms): 44 s on 16 vCPUs (AMD EPYC).", "r²SCAN+rVV10 states of a free atom in the DFT code (1 atoms): 174 s on 8 vCPUs (AMD EPYC).", "r²SCAN+rVV10 single point of a clean slab, for its band edges, in the DFT code (80 atoms): 6 s on one H200.", "rev-vdW-DF2 relaxation of a clean slab, 2 runs (80 atoms): 25 to 51 s each on 16 vCPUs (AMD EPYC).", "rev-vdW-DF2 points that settle a minimum, and its search for lower states, in the DFT code, 2 runs (81 atoms): 23 to 31 s each on one H100.", "PBEsol relaxation of a clean slab, 2 runs (80 atoms): 16 to 35 s each on 16 vCPUs (AMD EPYC).", "PBEsol points that settle a minimum, and its search for lower states, in the DFT code, 4 runs (81 atoms): 27 to 54 s each on one H100.", "rev-vdW-DF2 single point of a clean slab, with the search for lower states, in the DFT code (80 atoms): 38 s on 16 vCPUs (AMD EPYC).", "rev-vdW-DF2 states of a free atom in the DFT code (1 atoms): 73 s on 8 vCPUs (AMD EPYC).", "rev-vdW-DF2 points that settle a saddle, and its search for lower states, in the DFT code, 2 runs (81 atoms): 98 to 104 s each on one H100.", "PBEsol single point of a clean slab, with the search for lower states, in the DFT code (80 atoms): 31 s on 16 vCPUs (AMD EPYC).", "PBEsol states of a free atom in the DFT code (1 atoms): 90 s on 8 vCPUs (AMD EPYC).", "PBEsol points that settle a saddle, and its search for lower states, in the DFT code, 6 runs (81 atoms): 32 to 74 s each on one H100.", "PBEsol single points that steer the search in the DFT code, 30 runs (81 atoms): 9 to 30 s each on one H100.", "HSE06+D3(BJ) single point of a clean slab, with the search for lower states, in the DFT code (80 atoms): 23 s on one H200.", "HSE06+D3(BJ) states of a free atom in the DFT code (1 atoms): 177 s on 8 vCPUs (AMD EPYC).", "HSE06+D3(BJ) single point of a clean slab, for its band edges, in the DFT code (80 atoms): 9 s on one H200.", "HSE06+D3(BJ) single points, with the search for lower states, in the DFT code (81 atoms): 48 s on one H100."]}